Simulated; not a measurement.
{"formula": "AgPd4O8", "space_group": "C2/m", "property": "magnetic ground state among collinear orders", "method": {"name": "r²SCAN", "program": "dft", "known_error": "On oxides and halides that come out as metals without a U in our tests, it told rightly whether a magnet has a net moment or is an antiferromagnet in 25 of 44, and gave moments to 32 of 38 that have no magnetic order. Its competing phases and elements may have used any of our builds. Put on one zero, their energies agreed within 0.13 meV per atom in nine of ten, but about one magnetic run in fifty ended in another state."}, "notes": ["The moments are spins alone, and a site's is that within a sphere whose radius is about 0.4 of its atom's shortest bond.", "A label such as Pd2 counts that element's sites, in the structure's order.", "Without a U, r²SCAN can turn an insulating oxide or halide with moments into a metal.", "r²SCAN can give a metal moments that are too large, or that the real one lacks, and can choose the wrong order."], "caution": "Some of these results are doubtful; see the notes after them.", "values": {"magnetic_order": "antiferromagnetic", "kind_of_order_is_decided_in_this_method": false, "net_moment_μB_per_formula_unit": 0.0, "site_moments_μB": {"Pd2": [0.26, -0.26], "O2": [0.08, -0.08]}, "list_of_orders": [{"order": "the ground state's order (spins opposed in all of the Pd2–Pd2 pairs at 3.04 Å, all at 5.36 Å and none at 5.76 Å)", "energy_meV_per_magnetic_atom": -1.6}, {"order": "parallel spins", "energy_meV_per_magnetic_atom": 0}, {"order": "spins opposed in half of the Pd2–Pd2 pairs at 3.04 Å, all at 5.36 Å and all at 5.76 Å", "energy_meV_per_magnetic_atom": 8.6}, {"order": "spins opposed in half of the Pd2–Pd2 pairs at 3.04 Å, all at 5.36 Å and none at 5.76 Å", "energy_meV_per_magnetic_atom": 8.6}]}, "structure": {"cell": {"a": 10.739, "b": 6.081, "c": 5.76, "beta": 105.77}, "sites": [["Ag", "2a", 0, 0, 0], ["Pd", "4h", 0, 0.2516, 0.5], ["Pd", "4i", 0.2516, 0, 0.5081], ["O", "4i", 0.1007, 0, 0.6921], ["O", "4i", 0.3956, 0, 0.3184], ["O", "8j", 0.1369, 0.2435, 0.3226]], "relaxed_in": "r²SCAN", "starting_structure": "a calculated one from the Alexandria database"}, "ground_state": {"method": "r²SCAN", "program": "dft", "energy_above_hull_meV_per_atom": 94}, "notes_on_the_results": {"notes": ["By their coarse meshes of k-points, the list's energies can be several meV off.", "The crystal's relaxation moved far from the starting structure.", "The magnetic order is undecided, since the lowest states are too close to rank with confidence. One of them has a net moment of 1.0 μB per formula unit, and the values are for another. Spins are opposed in all of the Pd2–Pd2 pairs at 3.04 Å. The spins form alternating (110) layers, 2.6 Å apart.", "This is the lowest state found from 19 collinear starts. The list's distances and energies, per magnetic atom, are from rougher runs with fewer k-points, on one structure close to the final one. With the two compared states relaxed and with the full k-points, this state lies 0.1 meV per magnetic atom below parallel spins. The list leaves out further states, from +18.6 up. The atoms that count as magnetic here are half of the Pd.", "The ground state's Fermi level lies about 0.4 eV above a gap of about 0.6 eV, with 1 electron between them for every 13 atoms."]}}